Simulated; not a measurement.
{"formula": "CaLaIrCu", "space_group": "Amm2", "property": "optical response and colour of a metal", "method": {"name": "r²SCAN", "program": "dft", "known_error": "In our tests on 21 metals, its reflectance near 633 nm missed the measured one by 4 percentage points in the median, but by 19 to 28 in copper, TiN and AuAl₂, and in an earlier test by 38 in VN."}, "notes": ["The spectrum is that of independent particles, without local fields or spin–orbit coupling. The free electrons' damping isn't calculated, but taken as 0.1 eV. The transitions between bands are smeared by 0.1 eV, and their lifetimes, which would smooth peaks and dips, are left out.", "A reflectance is a flat surface's at normal incidence, and the colour is that of its mirror reflection in daylight. They and ε are means over polarisations. The film is free-standing and has that mean ε, and the sunlight is AM1.5G. The sphere is far smaller than the wavelength, and a value for a range is a mean over photon energy.", "r²SCAN puts the filled d bands of Cu too high, so any transitions from them begin too low, in a true metal by some tenths of an eV. r²SCAN misplaces the f levels of La, so the transitions from or to them are unreliable.", "The lowest plasmon is taken as the first energy at which ε₁ rises through zero with an ε₂ under 2, or under 5 if that zero is sharp. The strongest peak of energy loss can lie far higher. Over 8 eV ε₁ often grazes zero, so the plasmon can be many eV wide, and another zero could have counted. Its energy hasn't been tested against measurement."], "structure": {"cell": {"a": 4.123, "b": 4.085, "c": 11.168}, "sites": [["Ca", "2a", 0, 0, 0], ["La", "2b", 0.5, 0, 0.2795], ["Ir", "2a", 0, 0, 0.7135], ["Cu", "2b", 0.5, 0, 0.574]], "relaxed_in": "r²SCAN", "starting_structure": "a calculated one from the Open Quantum Materials Database"}, "values": {"unscreened_plasma_energy_of_free_electrons_eV": 3.67, "least_unscreened_plasma_energy_over_polarisations_eV": 3.47, "polarisation_of_plasmon_and_onset": "along a", "lowest_plasmon_eV": 10.57, "interband_onset_eV": null, "reflectance_percent": {"450 nm": 50, "550 nm": 50, "633 nm": 49, "650 nm": 50}, "permittivity_at_633_nm": {"ε1": 1.3, "ε2": 18}, "interband_ε2": {"0.5 eV": 30, "0.75 eV": 25, "1 eV": 25, "1.25 eV": 29, "1.5 eV": 26, "2 eV": 18, "3 eV": 13, "5 eV": 5.6}, "colour_CIELAB": {"L*": 76, "a*": -1, "b*": -1, "C*": 1}, "sunlight_absorbed_by_an_opaque_piece_percent": 46, "daylight_through_a_10_nm_film_percent": 25, "width_of_hyperbolic_range_eV": 0.0, "absorption_of_a_small_sphere_in_water_um2_per_um3": {"400 to 700 nm": 15, "700 to 1350 nm": 5.6}, "mean_interband_ε2_from_800_to_2500_nm": 27}, "ground_state": {"method": "r²SCAN", "program": "dft", "energy_above_hull_meV_per_atom": 4, "magnetic_order": "none"}, "notes_on_the_results": {"notes": ["The free electrons' plasma energy is 3.67 eV (4.0 along a, 3.5 along b and 3.5 along c). The plasmon is given for light polarised along a, where the crystal conducts best. That polarisation's ε₁ first rises through zero at 0.67 eV, but with an ε₂ of 31 that is too damped to count as a plasmon. The lowest zero that is sharp, or has little loss, is the plasmon at 10.57 eV.", "Up to 8 eV, the mean ε₂ of the transitions between bands has local peaks of 30 at 0.5 eV and 29 at 1.3 eV. For light polarised along a, the ε₂ of the transitions between bands is already over 1 at 0.3 eV, the lowest energy that is looked at, so no onset is given. A clear window, in which it stays under 1 just above the plasmon, is looked for only where the plasmon lies under 5 eV.", "At 633 nm, by axis, ε is −2.9 + 21i along a, 4.1 + 22i along b and 2.6 + 9.5i along c. Depending on the polarisation, it reflects 57% along a, 53% along b and 37% along c, a contrast of 20 points.", "The absorption of a small sphere of it in water has no strong, clear peak between 0.5 and 5 eV, but rises to 92 μm² per μm³ by 5 eV. The sphere's plasmon needs ε₁ near −3.5 and a small ε₂.", "From 1.31 eV to 3.23 eV, ε₁ is negative for one polarisation and positive for another, and that is the widest of several such stretches. But to count as hyperbolic it has to be larger in size than ε₂ in both, and no such range is 0.05 eV wide. Within that stretch it comes nearest at 1.60 eV, where ε is −9.0 + 35i along a, 10 + 24i along b and −5.0 + 15i along c."]}, "run_times": {"this_property": ["r²SCAN single point with independent-particle optics (4 atoms, 672 k-points, 336-point k-mesh for the optics, 79 bands, k·p interpolation between the k-points): 69 s on 4 vCPUs (AMD EPYC)."]}}